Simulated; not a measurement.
{"formula": "Ca2AlTaO6", "space_group": "P2_1/c", "property": "surface energy and band edges", "of": {"face": "(1 0 -1)", "termination": "half a plane of O, with half a plane of O at 0.40 Å, O at 1.18 Å, Ca2AlTa at 1.57 Å, O at 1.95 Å and 2 O at 2.71 Å beneath it as cut"}, "method": {"name": "r²SCAN on a slab, with HSE06 for the band edges that are marked so", "program": "dft", "known_error": "In our tests on ten faces, ionisation energies were on average 0.4 eV off in HSE06 and 0.8 in r²SCAN, and up to 1.1 and 1.7 too low (MgO), and seven faces' affinities 0.3 and 0.4 eV off on average, and up to 0.9 and 1.2; the surface energy is untested."}, "notes": ["The band edges are the crystal's own, and leave out the face's states in the gap.", "The cut isn't flat, but goes round some atoms.", "The slab is bare and stoichiometric. A learned potential (PET-OMat) chose its cut and starting positions, from which r²SCAN relaxed it, with its middle held. A reconstruction may have been missed.", "The values leave out spin–orbit coupling.", "The remaining notes are on the crystal's structure and ground state.", "In a wide-gap oxide of Ti, V, Nb, Ta, Mo or W, the gap in r²SCAN is typically 0 to 15% below the measured edge of absorption, by our tests."], "caution": "Some of these results are doubtful; see the notes after them.", "values": {"surface_energy_J_per_m2": 1.59, "ionisation_energy_eV": 7.13, "electron_affinity_eV": 2.37, "ionisation_energy_hse06_eV": 7.9, "electron_affinity_hse06_eV": 2.03, "gap_at_face_eV": 4.12, "filled_surface_states_above_valence_top_eV": 0.52, "empty_surface_states_below_conduction_bottom_eV": 0.13, "tensile_surface_stress_averaged_over_directions_N_per_m": 1.0, "outer_atoms_move_out_from_slab_middle_A": {"O": -0.15}}, "structure": {"cell": {"a": 5.361, "b": 5.423, "c": 9.299, "beta": 125.07}, "sites": [["Ca", "4e", 0.2415, 0.0359, 0.749], ["Al", "2a", 0, 0, 0], ["Ta", "2d", 0.5, 0, 0.5], ["O", "4e", 0.1705, 0.2173, 0.4627], ["O", "4e", 0.2449, 0.709, 0.4621], ["O", "4e", 0.3172, 0.0163, 0.2452]], "relaxed_in": "r²SCAN", "starting_structure": "a calculated one from the Open Quantum Materials Database", "slab": {"atoms": 60, "thickness_A": 16.1, "surface_cell": {"a": 5.42, "b": 7.61, "gamma": 90.0}}}, "ground_state": {"method": "r²SCAN", "program": "dft", "energy_above_hull_meV_per_atom": 0, "magnetic_order": "none"}, "notes_on_the_results": {"notes": ["The surface stress isn't converged with thickness: a thinner slab gives 0.8 N/m.", "The cut breaks 19.4 Ca–O (2.35 to 2.65 Å) and 9.7 Al–O (1.91 to 1.92 Å) bonds per nm², besides 4.8 Ca–O (3.04 Å) contacts, for the two new faces together.", "Another cut of this face gives 1.62 J/m²."]}, "run_times": {"this_property": ["The learned potential PET-OMat, first guess at the structure, which DFT may not use (20 atoms): 10 s on 4 vCPUs (AMD EPYC).", "The learned potential PET-OMat, screening and relaxations of candidate slabs, 3 runs (at most 128 atoms): from 2.5 min (1 face) to 10 min (14 faces) on 16 vCPUs, summing to 16 min.", "r²SCAN single point, 12 runs (cell with vacuum): from 15 s (40 atoms, 9 k-points) to 31 s (60 atoms, 12 k-points) on 16 vCPUs (AMD EPYC), summing to 4.7 min.", "r²SCAN single point, 7 runs: from 12 s (20 atoms, 60 k-points) to 31 s (40 atoms, 6 k-points, cell with vacuum) on 4 vCPUs (AMD EPYC), summing to 2.7 min.", "r²SCAN relaxation in a fixed cell, 10 runs (9 k-points, cell with vacuum): from 19 s (40 atoms, 5 steps) to 43 s (60 atoms, 7 steps) on 16 vCPUs (AMD EPYC), summing to 4.7 min.", "r²SCAN single point with band energies, 5 runs (60 atoms, cell with vacuum): from 58 s (12 k-points, bands at 22 k-points) to 90 s (16 k-points, bands at 38 k-points) on 16 vCPUs (AMD EPYC), summing to 6.0 min.", "r²SCAN single point with band energies, 2 runs (20 atoms, bands at 1 k-point): 9 s (24 k-points) and 9 s (36 k-points) on 4 vCPUs (AMD EPYC).", "HSE06 single point with band energies (20 atoms, 24 k-points, bands at 3 k-points): 17 s on 16 vCPUs (AMD EPYC).", "HSE06 single point, 5 runs (40 atoms, cell with vacuum): from 52 s to 61 s (both of those: 6 k-points) on 16 vCPUs (AMD EPYC), summing to 4.5 min.", "Together these used 9.9 vCPU-hours.", "These runs were for 5 cuts of its faces together."]}}